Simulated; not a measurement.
{"subject": "Diffusion of one Ag adatom on Cu(100) under 1.5% of biaxial tension", "series": ["Adatoms on Cu(100) under 1.5% of biaxial tension, in which the adatom changes", "Ag adatoms on Cu(100), under strain, in which the biaxial strain changes"], "substrate": "The cell has Cu₈₀ and one adatom, in 10.22 × 10.22 Å at 90°, and is 22.6 Å high. It was cut from the fcc crystal (a = 3.561 Å in r²SCAN+rVV10), with close-packed rows along x, and its lowest 32 atoms are held. The clean slab was relaxed in each semilocal method, also from one random shake, which found nothing lower by over 0.02 eV. No other reconstruction was tried, whatever the real face does.", "method": {"r²SCAN+rVV10": "Plane-wave PAW in the DFT code, with a cutoff of 450 eV (the middle of a smooth one), 3 × 3 k-points centred on Γ, Gaussian smearing of 0.15 eV extrapolated to zero, and a dipole correction. Sites and saddles were run without spin, unless a test of each found a lower magnetic state. Each site and saddle is converged to 0.03 eV/Å on DFT's own forces, and each saddle's DFT curvature along its path is negative or nearly zero, unless a doubt says otherwise. Forces had an SCF tolerance of 1e-6 eV an atom, which is looser than the default. Each energy had the default, and the program's search for lower electronic states.", "PBEsol": "Converged in the same way at its own lattice constant (+0.1%), with a cutoff of 420 eV. Its points began at r²SCAN+rVV10's, and it had no search of its own for other sites or paths.", "RPBE": "Converged in the same way at its own lattice constant (+3.2%), with a cutoff of 420 eV. Its points began at r²SCAN+rVV10's, and it had no search of its own for other sites or paths.", "search": "The learned potential PET-MAD-S v1.6.0 and then PET-OMAD-S v1.0.0, corrected to this case's 17 r²SCAN+rVV10 points, proposed the structures. From 5 unlike places it found 1 site and traced 1 path between sites, and 2 exchanges with one surface atom, of which DFT followed the lowest if it came within about 0.6 eV of the hops. Every energy here is DFT's, but which sites a saddle joins, and the stability of each point in other directions, rest on that corrected potential.", "left_out": "The energies have no zero-point or thermal part, and no spin–orbit coupling. The cell is neutral, and the surface has no defects but those named."}, "known_errors": ["No measurement on a strained, capped, alloyed or partly covered metal was compared. Against 87 measured barriers on flat faces, mostly of metals, r²SCAN+rVV10's median error is 26% (0.08 eV), more often too high than too low, which misses our mark of 20%. Between cases that share an adatom or a substrate and differ by over 0.1 eV, it has the right order in 169 of 186 pairs, with a mean error of 47% of the mean difference. The measurements have errors too, and those of different laboratories sometimes differ severalfold. On the 67 that all three have, the median errors are 25% in r²SCAN+rVV10, 26% in PBEsol and 19% in RPBE.", "Against 26 measured adsorption energies of metal atoms, nearly all on metals, r²SCAN+rVV10's median error is 26% (0.53 eV; always guessing the measured median gives 15%), and it binds too strongly in 21. That misses our mark of 10%.", "A harder search from other starts, begun on another potential, was made for 24 random cases of this sort. It changed none of 31 barriers by over 0.03 eV, and 2 more had a value in only one of the searches. Rearranged structures are only met by chance, and it met one over 0.1 eV below the usual search's lowest in 1 of those cases. In one its lowest site was 1.6 eV (20%) higher.", "In 15 random cases on flat metals, two more layers with a finer k-mesh and more vacuum changed barriers by a mean of 0.01 eV (2% of their mean size) and at most 0.03 eV, and adsorption energies by a mean of 0.04 eV (1% or less of their mean size) and at most 0.14 eV. In 1 case the larger cell gave no barrier. In one more the two cells' lowest sites were unlike structures, 2.8 eV apart.", "In 11 random cases on flat metals, a wider cell changed barriers by a mean of 0.01 eV (3% of their mean size) and at most 0.07 eV, and adsorption energies by a mean of 0.04 eV (1% of their mean size) and at most 0.11 eV. In one more the two cells' lowest sites were unlike structures, 1.1 eV apart."], "meanings": "An adsorption energy is from the clean slab and the free atom, and is negative where the atom binds. A barrier for hopping is the highest saddle on the lowest route that was found from the adatom's lowest site to a copy of it, less that site's energy. A structure counts as rearranged, and not as a site, if an atom of the slab has left its place, or if the adatom lies over 2 Å below where it would touch the slab from above (by covalent radii). In an exchange the adatom takes a surface atom's place, and that atom becomes the adatom. Its barrier also counts from the lowest site.", "energies_eV": {"barrier for hopping, in the easiest direction": {"r²SCAN+rVV10": 0.464, "PBEsol": 0.484, "RPBE": 0.361}, "barrier for exchange with a surface atom": {"r²SCAN+rVV10": 0.945, "PBEsol": 0.946, "RPBE": 0.816}, "adsorption energy": {"r²SCAN+rVV10": -2.867, "PBEsol": -2.795, "RPBE": -1.919}}, "agreement_between_methods": ["The barrier for hopping spans 0.123 eV among these 3 methods, or 28% of their mean size.", "The adsorption energy spans 0.948 eV among these 3 methods, or 38% of their mean size.", "Of the easiest hop and exchange, the easiest hop is lower in r²SCAN+rVV10, PBEsol and RPBE.", "They agree on the sign of each energy that more than one of them gives."], "rates_per_second": {"about": "At 25, 100, 250 and 400 °C, for crossing one copy of that saddle from the site that its barrier counts from, by transition-state theory with no tunnelling or recrossing. Every method takes r²SCAN+rVV10's prefactors, which treat the adatom alone, on a held slab, as a quantum harmonic oscillator. The prefactors haven't been checked against measurements, and an error of 0.1 eV in a barrier changes a rate 49-fold at 25 °C and 5.6-fold at 400 °C.", "hopping, in the easiest direction": {"prefactor": "2.4e12, 2.4e12, 2.4e12, 2.4e12 (from vibrations of 2.5, 2.5 and 3.8 THz at the site, and 2.4 and 4.1 THz across the saddle)", "r²SCAN+rVV10": "3.4e4, 1.3e6, 8.1e7, 8.0e8", "PBEsol": "1.6e4, 6.9e5, 5.2e7, 5.7e8", "RPBE": "1.9e6, 3.2e7, 7.9e8, 4.7e9", "fastest_over_slowest": "1.2e2, 46, 15, 8.3"}, "exchange with a surface atom": {"prefactor": "2.4e12, 2.4e12, 2.4e12, 2.4e12 (assumed to be that for hopping in the easiest direction, so these rates may be tenfold off or more)", "r²SCAN+rVV10": "2.5e-4, 4.1e-1, 1.9e3, 2.0e5", "PBEsol": "2.4e-4, 4.0e-1, 1.8e3, 2.0e5", "RPBE": "3.9e-2, 2.3e1, 3.3e4, 1.9e6", "fastest_over_slowest": "1.6e2, 57, 18, 9.4"}}, "routes_in_r²SCAN+rVV10": {"barrier for hopping, in the easiest direction": "Routes of this height span the whole plane. On the corrected potential one of them has 1 move, of 2.6 Å, and advances by (0.0, 2.6) Å.", "barrier for exchange with a surface atom": "On the corrected potential the Cu atom that is pushed out ends 3.9 Å from where the adatom was."}, "sites_and_saddles_in_r²SCAN+rVV10": {"lowest site": {"place": "a fourfold hollow", "nearest_neighbours_A": "4 Cu at 2.57", "height_over_the_clean_slab's_outermost_atom_A": 1.81, "most_displaced_atom_of_the_slab": "Cu, by 0.04 Å", "adatom's_Bader_charge_e": -0.06, "adatom's_Hirshfeld_moment_muB": 0.0, "change_in_the_work_function_eV": -0.26, "atoms_around_the_adatom_A": "Ag 0.00 0.00 0.00; Cu -1.30 1.30 -1.79; Cu -1.30 -1.30 -1.79; Cu 1.30 1.30 -1.79; Cu 1.30 -1.30 -1.79; Cu 0.00 0.00 -3.51"}, "saddle of the hop": {"energy_over_the_lowest_site_eV": 0.464, "place": "a bridge", "nearest_neighbours_A": "2 Cu at 2.46", "height_over_the_clean_slab's_outermost_atom_A": 2.01, "most_displaced_atom_of_the_slab": "Cu, by 0.08 Å", "adatom's_Bader_charge_e": -0.02, "adatom's_Hirshfeld_moment_muB": 0.0, "change_in_the_work_function_eV": -0.31, "adatom's_rough_share_of_the_motion_along_the_path": 0.95, "atoms_around_the_adatom_A": "Ag 0.00 0.00 0.00; Cu -1.33 0.00 -2.07; Cu 1.33 0.00 -2.07; Cu -1.27 -2.53 -1.97; Cu -1.27 2.53 -1.97; Cu 1.28 -2.52 -1.97; Cu 1.28 2.53 -1.97; Cu 0.00 -1.29 -3.73; Cu 0.00 1.29 -3.73"}, "saddle of the exchange": {"energy_over_the_lowest_site_eV": 0.945, "nearest_neighbours_A": "3 Cu at 2.46, 1 Cu at 2.75, 1 Cu at 2.89", "height_over_the_clean_slab's_outermost_atom_A": 1.2, "most_displaced_atom_of_the_slab": "Cu, by 1.71 Å, with its neighbours 2 Cu at 2.29, 1 Cu at 2.43, 1 Ag at 2.46, 1 Cu at 2.62 Å", "adatom's_Bader_charge_e": -0.09, "adatom's_Hirshfeld_moment_muB": 0.0, "change_in_the_work_function_eV": -0.02, "adatom's_rough_share_of_the_motion_along_the_path": 0.42, "atoms_around_the_adatom_A": "Ag 0.00 0.00 0.00; Cu 1.95 -0.85 -1.23; Cu -0.85 1.95 -1.23; Cu -1.74 -1.74 -0.19; Cu 1.76 1.76 -1.17; Cu 0.47 0.47 -2.81; Cu -2.05 0.53 -2.86; Cu 0.53 -2.05 -2.86; Cu -0.65 -3.47 -1.21; Cu -3.47 -0.65 -1.21; Cu -2.00 -2.00 -2.78; Cu -3.36 1.84 -1.22; Cu 1.84 -3.36 -1.22"}, "end of the exchange": {"nearest_neighbours_A": "1 Cu at 2.52, 2 Cu at 2.61, 1 Cu at 2.64, 4 Cu at 2.70, 1 Cu at 2.77", "height_over_the_clean_slab's_outermost_atom_A": 0.33, "most_displaced_atom_of_the_slab": "Cu, by 2.63 Å, with its neighbours 1 Cu at 2.32, 2 Cu at 2.42, 1 Ag at 2.52 Å", "place": "in the place of the atom that it pushed out", "adatom's_Bader_charge_e": -0.11, "adatom's_Hirshfeld_moment_muB": 0.0, "change_in_the_work_function_eV": -0.15, "atoms_around_the_adatom_A": "Ag 0.00 0.00 0.00; Cu -1.53 -1.53 1.29; Cu 2.58 -0.07 -0.33; Cu -0.07 2.58 -0.33; Cu 1.21 1.21 -2.01; Cu 1.20 -1.34 -2.00; Cu -1.35 1.20 -2.00; Cu -2.68 -0.09 -0.28; Cu -0.09 -2.69 -0.28; Cu -1.35 -1.35 -2.01; Cu 2.48 2.48 -0.33; Cu 2.48 -2.63 -0.33; Cu -2.63 2.48 -0.33; Cu -0.07 -0.07 -3.76; Cu -2.70 -2.70 -0.35"}}, "clean_surface": {"work_function_eV": {"r²SCAN+rVV10": 4.57, "PBEsol": 4.61, "RPBE": 4.29}, "top_layer's_d_band_centre_from_the_Fermi_level_eV": {"r²SCAN+rVV10": {"Cu": -2.47}}}, "free_atom": {"moment_muB": {"r²SCAN+rVV10": 1.0, "PBEsol": 1.0, "RPBE": 1.0}}, "run_times": ["r²SCAN+rVV10 relaxation of a bulk metal in the DFT code (1 atoms): 8 s on 8 vCPUs (AMD EPYC).", "r²SCAN+rVV10 relaxation of a clean slab (80 atoms): 384 s on 16 vCPUs (AMD EPYC).", "search for sites and paths on the learned potential PET-MAD-S v1.6.0 (81 atoms): 143 s on 8 vCPUs (Intel Xeon).", "r²SCAN+rVV10 single points that steer the search in the DFT code, 4 runs (81 atoms): 53 to 200 s each on 16 vCPUs (AMD EPYC, Intel Xeon).", "search for sites and paths on the learned potential PET-OMAD-S v1.0.0, corrected to the DFT points so far, 2 runs (81 atoms): 167 to 282 s each on 8 vCPUs (AMD EPYC).", "r²SCAN+rVV10 points that settle a minimum, and its search for lower states, in the DFT code, 2 runs (81 atoms): 485 to 932 s each on 16 vCPUs (AMD EPYC).", "r²SCAN+rVV10 points that settle a saddle, and its search for lower states, in the DFT code, 2 runs (81 atoms): 535 to 723 s each on 16 vCPUs (AMD EPYC).", "r²SCAN+rVV10 single point of a clean slab, with the search for lower states, in the DFT code (80 atoms): 401 s on 16 vCPUs (AMD EPYC).", "r²SCAN+rVV10 states of a free atom in the DFT code (1 atoms): 28 s on 8 vCPUs (AMD EPYC).", "r²SCAN+rVV10 single points for the adatom's vibrations in the DFT code, 2 runs (81 atoms): 274 to 353 s each on 16 vCPUs (AMD EPYC, Intel Xeon).", "PBEsol relaxation of a bulk metal in the DFT code (1 atoms): 7 s on 8 vCPUs (AMD EPYC).", "PBEsol relaxation of a clean slab, 2 runs (80 atoms): 16 to 204 s each on 16 vCPUs (AMD EPYC).", "PBEsol single point of a clean slab, with the search for lower states, in the DFT code (80 atoms): 272 s on 16 vCPUs (AMD EPYC).", "PBEsol states of a free atom in the DFT code (1 atoms): 9 s on 8 vCPUs (AMD EPYC).", "PBEsol points that settle a minimum, and its search for lower states, in the DFT code (81 atoms): 441 s on 16 vCPUs (Intel Xeon).", "PBEsol points that settle a saddle, and its search for lower states, in the DFT code, 2 runs (81 atoms): 277 to 404 s each on 16 vCPUs (AMD EPYC, Intel Xeon).", "RPBE relaxation of a bulk metal in the DFT code (1 atoms): 6 s on 8 vCPUs (AMD EPYC).", "RPBE relaxation of a clean slab, 2 runs (80 atoms): 18 to 228 s each on 16 vCPUs (AMD EPYC).", "RPBE single point of a clean slab, with the search for lower states, in the DFT code (80 atoms): 239 s on 16 vCPUs (AMD EPYC).", "RPBE states of a free atom in the DFT code (1 atoms): 10 s on 8 vCPUs (AMD EPYC).", "RPBE points that settle a minimum, and its search for lower states, in the DFT code (81 atoms): 280 s on 16 vCPUs (AMD EPYC).", "RPBE points that settle a saddle, and its search for lower states, in the DFT code, 2 runs (81 atoms): 545 to 902 s each on 16 vCPUs (Intel Xeon)."]}